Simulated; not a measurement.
{"formula": "CaYZnGa", "space_group": "F-43m", "property": "plasma frequency and Fermi velocity", "method": {"name": "r²SCAN", "program": "The DFT code and BoltzTraP2 26.3.1", "known_error": "In our tests on 28 metals, its plasma frequencies missed the measured ones by 13% in the median and were mostly too high, most of all in the magnets Fe and FeSn, at 1.7 and 2.6 times the measured."}, "notes": ["BoltzTraP2 interpolated the bands from 511 irreducible k-points. The sums over the Fermi surface are at 300 K, without spin–orbit coupling. The plasma frequency is Drude's, unscreened. All electrons are taken to have one mean free path λ, which isn't calculated. Correlations that make electrons heavier are left out."], "values": {"plasma_frequency_eV": 4.18, "rms_fermi_velocity_1e5_m_per_s": 6.34, "resistivity_times_mean_free_path_1e-16_ohm_m2": 19.2}, "structure": {"cell": {"a": 7.191}, "sites": [["Ca", "4a", 0, 0, 0], ["Y", "4b", 0.5, 0.5, 0.5], ["Zn", "4c", 0.25, 0.25, 0.25], ["Ga", "4d", 0.75, 0.75, 0.75]], "relaxed_in": "r²SCAN", "starting_structure": "a calculated one from the Alexandria database"}, "ground_state": {"method": "r²SCAN", "program": "dft", "energy_above_hull_meV_per_atom": 53, "magnetic_order": "none"}, "notes_on_the_results": {"notes": ["On their own k-mesh, these sums have 0.39 states per eV and atom at the Fermi level."]}, "run_times": {"this_property": ["r²SCAN single point with band energies, 7 runs (4 atoms, 8×8×8 k-mesh): from 8 s (bands at 35 k-points) to 21 s (bands at 320 k-points) on 4 vCPUs (AMD EPYC), summing to 1.8 min.", "BoltzTraP2, band interpolation and Boltzmann transport, 4 runs (4 atoms, 3 bands): from 6 s (35 irreducible k-points) to 12 s (511 irreducible k-points) on 4 vCPUs (AMD EPYC), summing to 30 s.", "Together these used 9.1 vCPU-minutes."]}}